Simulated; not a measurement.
{"formula": "Rb2AgNbS4", "space_group": "Fddd", "property": "electric field gradients and quadrupole couplings", "method": {"name": "r²SCAN+rVV10", "program": "dft", "known_error": "In our tests on 74 crystals, 83 quadrupole couplings of various elements lay typically 10% from the measured ones, and within 25% four times in five, though small ones can be far off."}, "notes": ["The gradients are for atoms at rest. Vzz is the tensor's principal value of largest size. A coupling is the size of eQVzz/h, for the isotope's tabulated quadrupole moment Q (Stone, IAEA, INDC(NDS)-0833, 2021).", "The remaining notes are on the crystal's structure and ground state.", "r²SCAN+rVV10 puts Cu's and Ag's filled d levels too high, so such a compound's gap is typically 0.6 to 1.1 eV too narrow, and can close."], "structure": {"origin_choice": 2, "cell": {"a": 5.906, "b": 13.459, "c": 23.266}, "sites": [["Rb", "16g", 0.125, 0.125, 0.4443], ["Ag", "8a", 0.125, 0.125, 0.125], ["Nb", "8b", 0.125, 0.125, 0.625], ["S", "32h", 0.0917, 0.2737, 0.9322]], "relaxed_in": "r²SCAN+rVV10", "starting_structure": "a measured one from the Crystallography Open Database"}, "values": {"sites": {"Rb": {"Vzz_1e21_V_per_m2": 1.6, "asymmetry": 0.22, "isotope": "87Rb", "quadrupole_coupling_size_MHz": 5.18, "highest_NQR_line_MHz": 2.61}, "Ag": {"Vzz_1e21_V_per_m2": -5.02, "asymmetry": 0.2}, "Nb": {"Vzz_1e21_V_per_m2": -1.74, "asymmetry": 0.4, "Vzz_axis": "along b", "isotope": "93Nb", "quadrupole_coupling_size_MHz": 13.5, "highest_NQR_line_MHz": 2.21}, "S": {"Vzz_1e21_V_per_m2": 4.76, "asymmetry": 0.36, "isotope": "33S", "quadrupole_coupling_size_MHz": 7.98, "highest_NQR_line_MHz": 4.07}}}, "ground_state": {"method": "r²SCAN+rVV10", "program": "dft", "energy_above_hull_meV_per_atom": 0, "magnetic_order": "none"}, "notes_on_the_results": {"notes": ["By Löwdin's projections, Nb's d orbitals hold 3.98 electrons, and dxy + dx²−y² − (dxz + dyz)/2 − dz² is −0.03, with z along the axis of Vzz. These counts move charge from anions to cations, so they compare only between sites with like neighbours, and to about 0.03 electron. A positive imbalance makes Vzz more positive, but uneven p orbitals, which aren't counted, often outweigh it."]}, "run_times": {"this_property": ["r²SCAN+rVV10 single point with electric field gradients (16 atoms, 120 k-points): 12 s on 16 vCPUs (AMD EPYC).", "r²SCAN+rVV10 single point (16 atoms, 120 k-points): 16 s on 16 vCPUs (AMD EPYC).", "Together these used 7.5 vCPU-minutes."]}}